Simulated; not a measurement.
{"formula": "C12H18N2O3S", "space_group": "P-1", "property": "orbital make-up of the electronic states", "method": {"name": "r²SCAN+rVV10, with Löwdin's projections of the states", "program": "our DFT code", "known_error": "In our tests on 61 crystals, our DFT code and VASP agreed within 0.05 eV on a centre and 1 point on a share nine times in ten, but another choice of orbitals often changes a share by 10 to 60% of itself, and typically moves a centre by 0.1 eV, or by 0.3 for an early metal's d and 0.7 for a metal's p."}, "notes": ["Our DFT code projects the states on free atoms' orbitals, made orthogonal by Löwdin's method, and our own script averages over energy, so counts and shares are approximate.", "A shell's centre is the mean energy of the middle 80% of its filled states, over all its element's atoms, and its marks are the means around their 10% and 90% points. Its count includes its share of the bonds, so a formally empty shell has one too.", "What a shell has below the lowest energy that is counted, as in the 2s bands of N, O and F, is left out, so its count can be short.", "Energies are from the valence-band top, and states are counted down to −12 eV. A shell may have gaps between its marks, so its centre is a mean and needn't be a level. Weight in a distant band can pull a mark far out, and the centre too.", "The shares of the highest filled and the lowest empty state are means over any states that are degenerate with them. Those within 0.3 eV can differ, since a flatter band nearby can outweigh that state.", "The rest of the states lies in shells that aren't named, such as most elements' outer s, or in no orbital, as between the atoms.", "The remaining notes are on the crystal's structure and ground state.", "In a crystal of molecules, the gap in r²SCAN+rVV10 was typically 35 to 45% narrower than by G₀W₀ in our tests."], "values": {"filled_shells": {"C 2p": {"electrons_per_atom": 2.9, "centre_eV": -4.23, "lower_mark_eV": -8.5, "upper_mark_eV": -1.0}, "H 1s": {"electrons_per_atom": 0.7, "centre_eV": -4.98, "lower_mark_eV": -9.5, "upper_mark_eV": -2.0}, "O 2p": {"electrons_per_atom": 4.8, "centre_eV": -2.98, "lower_mark_eV": -6.6, "upper_mark_eV": -0.7}, "N 2p": {"electrons_per_atom": 4.0, "centre_eV": -4.68, "lower_mark_eV": -9.3, "upper_mark_eV": -0.4}, "S 3p": {"electrons_per_atom": 1.5, "centre_eV": -6.83, "lower_mark_eV": -8.8, "upper_mark_eV": -4.0}}, "shares_within_0.3_eV_of_the_valence_band_top_percent": {"C 2p": 53, "N 2p": 22, "O 2p": 17, "H 1s": 6, "the rest": 1}, "shares_within_0.3_eV_of_the_conduction_band_bottom_percent": {"C 2p": 81, "S 3p": 3, "H 1s": 3, "N 2p": 3, "O 2p": 2, "the rest": 7}, "shares_of_the_highest_filled_state_percent": {"C 2p": 66, "N 2p": 17, "O 2p": 11, "H 1s": 4, "the rest": 1}, "shares_of_the_lowest_empty_state_percent": {"C 2p": 80, "H 1s": 4, "S 3p": 3, "N 2p": 3, "O 2p": 3, "the rest": 7}}, "structure": {"cell": {"a": 5.099, "b": 8.698, "c": 15.019, "alpha": 82.38, "beta": 78.92, "gamma": 76.71}, "sites": [["C", "2i", -0.0105, 0.3716, 0.1708], ["C", "2i", 0.0085, 0.6475, 0.1554], ["C", "2i", 0.0988, 0.4928, 0.1911], ["C", "2i", 0.1927, 0.3165, 0.8998], ["C", "2i", 0.2076, 0.5961, 0.8857], ["C", "2i", 0.2808, 0.4443, 0.59], ["C", "2i", 0.296, 0.4409, 0.9203], ["C", "2i", 0.2954, 0.1497, 0.9369], ["C", "2i", 0.3991, 0.1693, 0.5425], ["C", "2i", 0.3362, 0.8532, 0.4209], ["C", "2i", 0.3888, 0.7738, 0.3329], ["C", "2i", 0.4995, 0.4037, 0.6489], ["H", "2i", 0.0925, 0.7428, 0.1711], ["H", "2i", 0.1665, 0.7425, 0.6427], ["H", "2i", 0.1009, 0.3673, 0.5015], ["H", "2i", 0.2383, 0.0643, 0.9011], ["H", "2i", 0.2507, 0.4653, 0.2354], ["H", "2i", 0.3375, 0.8332, 0.7008], ["H", "2i", 0.1896, 0.8009, 0.4717], ["H", "2i", 0.292, 0.6916, 0.9008], ["H", "2i", 0.2697, 0.0915, 0.5828], ["H", "2i", 0.2012, 0.7942, 0.3042], ["H", "2i", 0.2114, 0.1315, 1.0093], ["H", "2i", 0.2499, 0.9795, 0.4091], ["H", "2i", 0.4137, 0.4601, 0.7119], ["H", "2i", 0.3372, 0.5361, 0.3863], ["H", "2i", 0.4515, 0.414, 0.9635], ["H", "2i", 0.4648, 0.1729, 0.7179], ["H", "2i", 0.5178, 0.1234, 0.9308], ["H", "2i", 0.4385, 0.1398, 0.472], ["O", "2i", 0.057, 0.0647, 0.1685], ["O", "2i", 0.136, 0.5818, 0.5835], ["O", "2i", 0.3314, 0.1693, 0.2578], ["N", "2i", 0.1542, 0.8321, 0.6832], ["N", "2i", 0.2462, 0.3332, 0.5431], ["S", "2i", 0.0769, 0.1794, 0.2264]], "relaxed_in": "r²SCAN+rVV10", "starting_structure": "a measured one from the Crystallography Open Database"}, "ground_state": {"method": "r²SCAN+rVV10", "program": "our DFT code", "energy_above_hull_meV_per_atom": 148, "magnetic_order": "none"}, "notes_on_the_results": {"notes": ["The remaining notes are on the crystal's structure and ground state.", "Its volume ends 8% smaller and its cell's c ends 7% shorter than in the measured structure from which it began. The calculation leaves out thermal and zero-point expansion."]}, "run_times": {"this_property": ["Our DFT code, r²SCAN+rVV10 single point with density of states (72 atoms, 45 k-points, 336-point k-mesh for the density of states): 5.0 min on 16 vCPUs (Intel Xeon)."]}}